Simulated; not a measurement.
{"material": "amorphous Si₀.₈Nb₀.₂O₂.₁ on 4H-SiC", "family": "amorphous insulators on GaN and silicon carbide", "design": {"channel": "4H-SiC", "host": "Si", "guest": "Nb", "share": 0.2, "nitrogen": 0}, "what": "one periodic stack of amorphous Si₀.₈Nb₀.₂O₂.₁ and 4H-SiC(0001), with two interfaces", "formula": "Nb6C120H24O75Si144", "method": "Quenched from the melt with the learned potential PET-MAD, and partly relaxed in r²SCAN with the channel's inner planes held. The barriers use this stack's line-up, HSE06 edges for the channel, and dielectric-dependent PBE0 edges for the vibrating glass. The channel is two mirrored halves, whose backs are capped with hydrogen and face each other across a gap.", "check_against_measurements": {"summary": "Barriers for holes were compared with 18 photoemission values from three groups, mostly of simple oxides on GaN. A change of insulator within one group's values was 0.63 eV off, against 1.03 eV for predicting no change, but among the metal oxides alone it was hardly better than predicting no change. Barriers for electrons failed the same check (1.6 eV off, no better than no change), and oxynitrides, the interface's own dipole and the other properties are unchecked.", "properties": {"barrier for holes": {"bar": "missed, with an error in a change of 0.63 eV, where 0.5 was allowed and predicting no change gives 1.03", "least_change_taken_as_resolved": "0.65 eV"}}, "failed": {"barrier for electrons": "an error in a change of 1.63 eV, against a bar of 0.50 and 1.60 for predicting no change"}}, "known_limit": "Against 12 measured cases on GaN and SiC, ten of this method's conduction edges were within about 0.8 eV, as often high as low. MgO's was about 3 eV too low, and that of an oxide of Al and Ti 1.5 eV too high. So a change in the barrier for electrons between insulators was no better than predicting none.", "caveats": ["By our own rule, a cell is partly crystallised if its cations' strongest Bragg peak is over half a perfect crystal's. Glassy ones have 0.15 to 0.4 of it, and some lie between.", "The hybrid's gaps of these glasses can miss those of real films by about 2 eV either way. Silica's is 9.9 eV against a measured 8.9 (Afanas'ev and Stesmans, 2000), and MgO's barriers on GaN are 2.3 eV for holes and 0.1 for electrons, against a measured 1.2 and 2.8 (Supardan and colleagues, 2019)."], "against_photoemission": "This very pair wasn't compared. In the check's SiO₂ on 4H-SiC, the insulator's conduction edge over the channel's valence edge is 0.13 eV above one group's measured value, and the barrier for holes is 0.88 eV above one group's measured value. This design may miss by another amount.", "quench_ps": 13.8, "partly_crystallised": false, "strongest_bragg_peak_of_the_cations": 0.2, "barriers_ev": {"electrons": 1.333, "holes": 3.059}, "r2scan_gap_at_one_k_point_ev": 2.741, "largest_force_left_ev_angstrom": 0.051, "structure_from_learned_potential": {"lattice_angstrom": [[9.228, 5.328, 0.0], [-9.228, 5.328, 0.0], [0.0, 0.0, 44.351]], "sites_fractional": [["Si", 0.0007, 0.5083, 0.6179], ["Si", 0.1791, 0.8464, 0.6187], ["Si", 0.9969, 0.0063, 0.6197], ["Si", 0.1648, 0.3397, 0.6177], ["Si", 0.3357, 0.6629, 0.6187], ["Si", 0.3369, 0.1798, 0.6181], ["Si", 0.5072, 0.5041, 0.6162], ["Si", 0.6708, 0.8406, 0.618], ["Si", 0.502, 0.0035, 0.6176], ["Si", 0.6696, 0.3363, 0.6162], ["Si", 0.8427, 0.675, 0.6183], ["Si", 0.8342, 0.1701, 0.6162], ["C", 0.1719, 0.673, 0.6049], ["C", 0.3392, 0.0115, 0.6038], ["C", 0.165, 0.1712, 0.6051], ["C", 0.3362, 0.5002, 0.6031], ["C", 0.4999, 0.8336, 0.6047], ["C", 0.5041, 0.3375, 0.6024], ["C", 0.6735, 0.674, 0.6047], ["C", 0.8347, 0.0037, 0.6023], ["C", 0.6674, 0.1684, 0.6031], ["C", 0.8352, 0.5057, 0.6032], ["C", 0.0079, 0.8431, 0.6052], ["C", 0.9998, 0.3403, 0.6037], ["Si", 0.1677, 0.6679, 0.5616], ["Si", 0.3342, 0.0022, 0.5612], ["Si", 0.1658, 0.167, 0.5617], ["Si", 0.3336, 0.4998, 0.5609], ["Si", 0.4997, 0.833, 0.5615], ["Si", 0.5003, 0.3335, 0.5605], ["Si", 0.6682, 0.6682, 0.5614], ["Si", 0.8337, 0.0003, 0.5607], ["Si", 0.6664, 0.1665, 0.5607], ["Si", 0.8336, 0.5011, 0.5609], ["Si", 0.0016, 0.8355, 0.5618], ["Si", 0.9999, 0.3346, 0.561], ["C", 0.1667, 0.5, 0.547], ["C", 0.3333, 0.8333, 0.547], ["C", 0.1667, 1.0, 0.547], ["C", 0.3333, 0.3333, 0.547], ["C", 0.5, 0.6667, 0.547], ["C", 0.5, 0.1667, 0.547], ["C", 0.6667, 0.5, 0.547], ["C", 0.8333, 0.8333, 0.547], ["C", 0.6667, 1.0, 0.547], ["C", 0.8333, 0.3333, 0.547], ["C", 0.0, 0.6667, 0.547], ["C", 0.0, 0.1667, 0.547], ["Si", 0.1667, 0.5, 0.5043], ["Si", 0.3333, 0.8333, 0.5043], ["Si", 0.1667, 1.0, 0.5043], ["Si", 0.3333, 0.3333, 0.5043], ["Si", 0.5, 0.6667, 0.5043], ["Si", 0.5, 0.1667, 0.5043], ["Si", 0.6667, 0.5, 0.5043], ["Si", 0.8333, 0.8333, 0.5043], ["Si", 0.6667, 1.0, 0.5043], ["Si", 0.8333, 0.3333, 0.5043], ["Si", 0.0, 0.6667, 0.5043], ["Si", 0.0, 0.1667, 0.5043], ["C", 0.1667, 0.6667, 0.4901], ["C", 0.3333, 0.0, 0.4901], ["C", 0.1667, 0.1667, 0.4901], ["C", 0.3333, 0.5, 0.4901], ["C", 0.5, 0.8333, 0.4901], ["C", 0.5, 0.3333, 0.4901], ["C", 0.6667, 0.6667, 0.4901], ["C", 0.8333, 0.0, 0.4901], ["C", 0.6667, 0.1667, 0.4901], ["C", 0.8333, 0.5, 0.4901], ["C", 0.0, 0.8333, 0.4901], ["C", 0.0, 0.3333, 0.4901], ["Si", 0.1667, 0.6667, 0.4476], ["Si", 0.3333, 0.0, 0.4476], ["Si", 0.1667, 0.1667, 0.4476], ["Si", 0.3333, 0.5, 0.4476], ["Si", 0.5, 0.8333, 0.4476], ["Si", 0.5, 0.3333, 0.4476], ["Si", 0.6667, 0.6667, 0.4476], ["Si", 0.8333, 0.0, 0.4476], ["Si", 0.6667, 0.1667, 0.4476], ["Si", 0.8333, 0.5, 0.4476], ["Si", 0.0, 0.8333, 0.4476], ["Si", 0.0, 0.3333, 0.4476], ["C", 1.0, 0.5, 0.4335], ["C", 0.1667, 0.8333, 0.4335], ["C", 0.0, 0.0, 0.4335], ["C", 0.1667, 0.3333, 0.4335], ["C", 0.3333, 0.6667, 0.4335], ["C", 0.3333, 0.1667, 0.4335], ["C", 0.5, 0.5, 0.4335], ["C", 0.6667, 0.8333, 0.4335], ["C", 0.5, 1.0, 0.4335], ["C", 0.6667, 0.3333, 0.4335], ["C", 0.8333, 0.6667, 0.4335], ["C", 0.8333, 0.1667, 0.4335], ["Si", 1.0, 0.5, 0.3908], ["Si", 0.1667, 0.8333, 0.3908], ["Si", 0.0, 0.0, 0.3908], ["Si", 0.1667, 0.3333, 0.3908], ["Si", 0.3333, 0.6667, 0.3908], ["Si", 0.3333, 0.1667, 0.3908], ["Si", 0.5, 0.5, 0.3908], ["Si", 0.6667, 0.8333, 0.3908], ["Si", 0.5, 1.0, 0.3908], ["Si", 0.6667, 0.3333, 0.3908], ["Si", 0.8333, 0.6667, 0.3908], ["Si", 0.8333, 0.1667, 0.3908], ["C", 0.1667, 0.6667, 0.3766], ["C", 0.3333, 0.0, 0.3766], ["C", 0.1667, 0.1667, 0.3766], ["C", 0.3333, 0.5, 0.3766], ["C", 0.5, 0.8333, 0.3766], ["C", 0.5, 0.3333, 0.3766], ["C", 0.6667, 0.6667, 0.3766], ["C", 0.8333, 0.0, 0.3766], ["C", 0.6667, 0.1667, 0.3766], ["C", 0.8333, 0.5, 0.3766], ["C", 0.0, 0.8333, 0.3766], ["C", 0.0, 0.3333, 0.3766], ["H", 0.1667, 0.6667, 0.3525], ["H", 0.3333, 0.0, 0.3525], ["H", 0.1667, 0.1667, 0.3525], ["H", 0.3333, 0.5, 0.3525], ["H", 0.5, 0.8333, 0.3525], ["H", 0.5, 0.3333, 0.3525], ["H", 0.6667, 0.6667, 0.3525], ["H", 0.8333, 0.0, 0.3525], ["H", 0.6667, 0.1667, 0.3525], ["H", 0.8333, 0.5, 0.3525], ["H", 0.0, 0.8333, 0.3525], ["H", 0.0, 0.3333, 0.3525], ["Si", 0.9974, 0.4966, 0.0001], ["Si", 0.1666, 0.8342, 0.0031], ["Si", 0.0028, 0.9989, 0.0013], ["Si", 0.1648, 0.3336, 0.0017], ["Si", 0.3242, 0.671, 0.9962], ["Si", 0.3283, 0.1668, 1.0], ["Si", 0.4996, 0.5032, 0.997], ["Si", 0.6635, 0.8359, 0.9972], ["Si", 0.496, 0.9987, 0.0019], ["Si", 0.6614, 0.3249, 0.9979], ["Si", 0.8371, 0.674, 0.9981], ["Si", 0.8329, 0.1667, 0.0035], ["C", 0.162, 0.6639, 0.0146], ["C", 0.3324, 0.0033, 0.0154], ["C", 0.1654, 0.1679, 0.0151], ["C", 0.3334, 0.5049, 0.0117], ["C", 0.4957, 0.8305, 0.0129], ["C", 0.499, 0.3347, 0.0121], ["C", 0.6662, 0.6692, 0.0117], ["C", 0.8315, 0.997, 0.0137], ["C", 0.6641, 0.165, 0.0152], ["C", 0.8288, 0.4989, 0.0111], ["C", 0.999, 0.8326, 0.0158], ["C", 0.9994, 0.3345, 0.0165], ["Si", 0.166, 0.6654, 0.0568], ["Si", 0.3333, 0.0011, 0.0574], ["Si", 0.1665, 0.1668, 0.0572], ["Si", 0.334, 0.5019, 0.0557], ["Si", 0.4991, 0.8318, 0.0561], ["Si", 0.5002, 0.3341, 0.0558], ["Si", 0.6665, 0.6673, 0.0556], ["Si", 0.8325, 0.9985, 0.0567], ["Si", 0.666, 0.1668, 0.0573], ["Si", 0.8323, 0.4999, 0.0557], ["Si", 0.9993, 0.8327, 0.0575], ["Si", 0.0003, 0.334, 0.0578], ["C", 0.1667, 0.5, 0.0708], ["C", 0.3333, 0.8333, 0.0708], ["C", 0.1667, 1.0, 0.0708], ["C", 0.3333, 0.3333, 0.0708], ["C", 0.5, 0.6667, 0.0708], ["C", 0.5, 0.1667, 0.0708], ["C", 0.6667, 0.5, 0.0708], ["C", 0.8333, 0.8333, 0.0708], ["C", 0.6667, 1.0, 0.0708], ["C", 0.8333, 0.3333, 0.0708], ["C", 0.0, 0.6667, 0.0708], ["C", 0.0, 0.1667, 0.0708], ["Si", 0.1667, 0.5, 0.1135], ["Si", 0.3333, 0.8333, 0.1135], ["Si", 0.1667, 1.0, 0.1135], ["Si", 0.3333, 0.3333, 0.1135], ["Si", 0.5, 0.6667, 0.1135], ["Si", 0.5, 0.1667, 0.1135], ["Si", 0.6667, 0.5, 0.1135], ["Si", 0.8333, 0.8333, 0.1135], ["Si", 0.6667, 1.0, 0.1135], ["Si", 0.8333, 0.3333, 0.1135], ["Si", 0.0, 0.6667, 0.1135], ["Si", 0.0, 0.1667, 0.1135], ["C", 0.1667, 0.6667, 0.1278], ["C", 0.3333, 0.0, 0.1278], ["C", 0.1667, 0.1667, 0.1278], ["C", 0.3333, 0.5, 0.1278], ["C", 0.5, 0.8333, 0.1278], ["C", 0.5, 0.3333, 0.1278], ["C", 0.6667, 0.6667, 0.1278], ["C", 0.8333, 0.0, 0.1278], ["C", 0.6667, 0.1667, 0.1278], ["C", 0.8333, 0.5, 0.1278], ["C", 0.0, 0.8333, 0.1278], ["C", 0.0, 0.3333, 0.1278], ["Si", 0.1667, 0.6667, 0.1703], ["Si", 0.3333, 0.0, 0.1703], ["Si", 0.1667, 0.1667, 0.1703], ["Si", 0.3333, 0.5, 0.1703], ["Si", 0.5, 0.8333, 0.1703], ["Si", 0.5, 0.3333, 0.1703], ["Si", 0.6667, 0.6667, 0.1703], ["Si", 0.8333, 0.0, 0.1703], ["Si", 0.6667, 0.1667, 0.1703], ["Si", 0.8333, 0.5, 0.1703], ["Si", 0.0, 0.8333, 0.1703], ["Si", 0.0, 0.3333, 0.1703], ["C", 1.0, 0.5, 0.1844], ["C", 0.1667, 0.8333, 0.1844], ["C", 0.0, 0.0, 0.1844], ["C", 0.1667, 0.3333, 0.1844], ["C", 0.3333, 0.6667, 0.1844], ["C", 0.3333, 0.1667, 0.1844], ["C", 0.5, 0.5, 0.1844], ["C", 0.6667, 0.8333, 0.1844], ["C", 0.5, 1.0, 0.1844], ["C", 0.6667, 0.3333, 0.1844], ["C", 0.8333, 0.6667, 0.1844], ["C", 0.8333, 0.1667, 0.1844], ["Si", 1.0, 0.5, 0.2271], ["Si", 0.1667, 0.8333, 0.2271], ["Si", 0.0, 0.0, 0.2271], ["Si", 0.1667, 0.3333, 0.2271], ["Si", 0.3333, 0.6667, 0.2271], ["Si", 0.3333, 0.1667, 0.2271], ["Si", 0.5, 0.5, 0.2271], ["Si", 0.6667, 0.8333, 0.2271], ["Si", 0.5, 1.0, 0.2271], ["Si", 0.6667, 0.3333, 0.2271], ["Si", 0.8333, 0.6667, 0.2271], ["Si", 0.8333, 0.1667, 0.2271], ["C", 0.1667, 0.6667, 0.2413], ["C", 0.3333, 0.0, 0.2413], ["C", 0.1667, 0.1667, 0.2413], ["C", 0.3333, 0.5, 0.2413], ["C", 0.5, 0.8333, 0.2413], ["C", 0.5, 0.3333, 0.2413], ["C", 0.6667, 0.6667, 0.2413], ["C", 0.8333, 0.0, 0.2413], ["C", 0.6667, 0.1667, 0.2413], ["C", 0.8333, 0.5, 0.2413], ["C", 0.0, 0.8333, 0.2413], ["C", 0.0, 0.3333, 0.2413], ["H", 0.1667, 0.6667, 0.2654], ["H", 0.3333, 0.0, 0.2654], ["H", 0.1667, 0.1667, 0.2654], ["H", 0.3333, 0.5, 0.2654], ["H", 0.5, 0.8333, 0.2654], ["H", 0.5, 0.3333, 0.2654], ["H", 0.6667, 0.6667, 0.2654], ["H", 0.8333, 0.0, 0.2654], ["H", 0.6667, 0.1667, 0.2654], ["H", 0.8333, 0.5, 0.2654], ["H", 0.0, 0.8333, 0.2654], ["H", 0.0, 0.3333, 0.2654], ["O", 0.0655, 0.7096, 0.7008], ["Si", 0.7215, 0.5302, 0.8265], ["Si", 0.9944, 0.3184, 0.9526], ["O", 0.6469, 0.2868, 0.9611], ["Si", 0.2034, 0.7974, 0.7809], ["O", 0.6877, 0.8644, 0.6548], ["O", 0.7915, 0.03, 0.7045], ["O", 0.4112, 0.7055, 0.8547], ["O", 0.5018, 0.7113, 0.7965], ["Si", 0.7104, 0.4368, 0.8914], ["O", 0.8489, 0.6981, 0.8309], ["O", 0.0728, 0.8342, 0.9194], ["O", 0.5178, 0.4956, 0.6527], ["O", 0.6307, 0.2669, 0.9012], ["O", 0.9024, 0.0839, 0.8695], ["Si", 0.1913, 0.6841, 0.7151], ["O", 0.3173, 0.2932, 0.7959], ["Si", 0.687, 0.3499, 0.6888], ["O", 0.8785, 0.4806, 0.8926], ["O", 0.3418, 0.8022, 0.6995], ["O", 0.1546, 0.3558, 0.6543], ["Si", 0.2124, 0.3242, 0.817], ["O", 0.6296, 0.8104, 0.8956], ["Si", 0.0368, 0.3258, 0.7675], ["O", 0.7735, 0.7549, 0.7788], ["O", 0.9955, 0.5251, 0.6547], ["O", 0.6609, 0.8443, 0.9599], ["O", 0.6936, 0.0469, 0.9208], ["O", 0.733, 0.2421, 0.7029], ["Nb", 0.3599, 0.3462, 0.7551], ["O", 0.4921, 0.9989, 0.9653], ["Si", 0.0314, 0.5193, 0.8769], ["O", 0.8955, 0.2188, 0.7478], ["O", 0.5017, 0.5111, 0.96], ["O", 0.9811, 0.272, 0.9186], ["O", 0.3183, 0.9662, 0.7722], ["Nb", 0.0712, 0.2254, 0.8865], ["O", 0.154, 0.1322, 0.9103], ["O", 0.3437, 0.2138, 0.6548], ["O", 0.5188, 0.5472, 0.754], ["O", 0.1427, 0.3267, 0.965], ["Si", 0.4571, 0.7221, 0.89], ["Si", 0.5992, 0.6432, 0.7838], ["O", 0.193, 0.3783, 0.7523], ["Si", 0.4297, 0.3598, 0.6757], ["O", 0.2865, 0.1759, 0.7347], ["Si", 0.923, 0.4295, 0.8151], ["Si", 0.2492, 0.4886, 0.6778], ["O", 0.8639, 0.9024, 0.9205], ["O", 0.3324, 0.6309, 0.6553], ["O", 0.6622, 0.4463, 0.8577], ["O", 0.2627, 0.4935, 0.8173], ["Si", 0.7145, 0.9035, 0.9251], ["O", 0.8612, 0.7073, 0.9616], ["Si", 0.9607, 0.8547, 0.9408], ["Nb", 0.2343, 0.7908, 0.9295], ["O", 0.1415, 0.6436, 0.9005], ["Si", 0.3663, 0.6696, 0.8192], ["O", 0.8726, 0.6854, 0.6548], ["Si", 0.3017, 0.1604, 0.9271], ["Nb", 0.4373, 0.106, 0.7439], ["O", 0.3396, 0.4198, 0.6952], ["Si", 0.9137, 0.8077, 0.8021], ["O", 0.4937, 0.9947, 0.6544], ["O", 0.6951, 0.9756, 0.8164], ["O", 0.6638, 0.5344, 0.912], ["O", 0.848, 0.1832, 0.967], ["O", 0.2764, 0.7476, 0.8073], ["O", 0.8678, 0.2686, 0.828], ["O", 0.1779, 0.8399, 0.9672], ["O", 0.9592, 0.9692, 0.8128], ["O", 0.2129, 0.8696, 0.6553], ["Si", 0.9414, 0.6132, 0.6769], ["O", 0.0534, 0.2382, 0.7975], ["O", 0.9967, 0.4677, 0.9631], ["O", 0.968, 0.0124, 0.6566], ["O", 0.0506, 0.7924, 0.7887], ["O", 0.3003, 0.6881, 0.9599], ["O", 0.3143, 0.1692, 0.9636], ["O", 0.788, 0.4511, 0.8062], ["O", 0.5876, 0.5296, 0.8098], ["Si", 0.3571, 0.9316, 0.6778], ["O", 0.0971, 0.4114, 0.8739], ["O", 0.0209, 0.9894, 0.9652], ["O", 0.1832, 0.2488, 0.8494], ["O", 0.169, 0.5275, 0.7041], ["O", 0.5208, 0.284, 0.761], ["O", 0.011, 0.4485, 0.7834], ["O", 0.8111, 0.5076, 0.6985], ["O", 0.4185, 0.5662, 0.9061], ["O", 0.4059, 0.8268, 0.9071], ["O", 0.0172, 0.5504, 0.8412], ["Nb", 0.5797, 0.1279, 0.9319], ["O", 0.1905, 0.7029, 0.7509], ["O", 0.3642, 0.0472, 0.9196], ["Si", 0.5004, 0.4908, 0.9235], ["Si", 0.8211, 0.0142, 0.6693], ["O", 0.6722, 0.331, 0.6526], ["O", 0.6008, 0.0652, 0.7435], ["O", 0.8293, 0.1554, 0.6527], ["Nb", 0.871, 0.0848, 0.8259], ["Si", 0.7544, 0.1353, 0.7257], ["O", 0.3886, 0.0563, 0.7015], ["O", 0.5363, 0.3425, 0.6991], ["O", 0.411, 0.3212, 0.9149]]}, "structure_after_r2scan": {"lattice_angstrom": [[9.228, 5.328, 0.0], [-9.228, 5.328, 0.0], [0.0, 0.0, 44.351]], "sites_fractional": [["Si", 0.9991, 0.5049, 0.6179], ["Si", 0.1769, 0.8427, 0.6189], ["Si", 0.9956, 0.0029, 0.6196], ["Si", 0.1636, 0.3367, 0.6175], ["Si", 0.3344, 0.66, 0.6188], ["Si", 0.3355, 0.1766, 0.6181], ["Si", 0.5057, 0.5012, 0.6164], ["Si", 0.669, 0.8373, 0.6178], ["Si", 0.5002, 0.9996, 0.6178], ["Si", 0.6679, 0.3328, 0.6166], ["Si", 0.8404, 0.6712, 0.6185], ["Si", 0.8328, 0.1672, 0.6164], ["C", 0.1706, 0.6701, 0.6051], ["C", 0.3376, 0.0085, 0.604], ["C", 0.164, 0.1683, 0.6051], ["C", 0.3354, 0.498, 0.6032], ["C", 0.4986, 0.8309, 0.6046], ["C", 0.5031, 0.335, 0.6026], ["C", 0.6718, 0.671, 0.6048], ["C", 0.8336, 0.0014, 0.6023], ["C", 0.6661, 0.1657, 0.6034], ["C", 0.8333, 0.5024, 0.6034], ["C", 0.006, 0.8397, 0.6054], ["C", 0.9985, 0.3374, 0.6038], ["Si", 0.1676, 0.6674, 0.5618], ["Si", 0.3341, 0.0019, 0.5614], ["Si", 0.1656, 0.1664, 0.5617], ["Si", 0.3335, 0.4995, 0.561], ["Si", 0.4995, 0.8324, 0.5615], ["Si", 0.5003, 0.3331, 0.5607], ["Si", 0.668, 0.6676, 0.5615], ["Si", 0.8335, 0.9999, 0.5607], ["Si", 0.6661, 0.166, 0.5609], ["Si", 0.8332, 0.5004, 0.561], ["Si", 0.0014, 0.835, 0.5619], ["Si", 0.9995, 0.3341, 0.5611], ["C", 0.1667, 0.5, 0.547], ["C", 0.3333, 0.8333, 0.547], ["C", 0.1667, 1.0, 0.547], ["C", 0.3333, 0.3333, 0.547], ["C", 0.5, 0.6667, 0.547], ["C", 0.5, 0.1667, 0.547], ["C", 0.6667, 0.5, 0.547], ["C", 0.8333, 0.8333, 0.547], ["C", 0.6667, 1.0, 0.547], ["C", 0.8333, 0.3333, 0.547], ["C", 0.0, 0.6667, 0.547], ["C", 0.0, 0.1667, 0.547], ["Si", 0.1667, 0.5, 0.5043], ["Si", 0.3333, 0.8333, 0.5043], ["Si", 0.1667, 1.0, 0.5043], ["Si", 0.3333, 0.3333, 0.5043], ["Si", 0.5, 0.6667, 0.5043], ["Si", 0.5, 0.1667, 0.5043], ["Si", 0.6667, 0.5, 0.5043], ["Si", 0.8333, 0.8333, 0.5043], ["Si", 0.6667, 1.0, 0.5043], ["Si", 0.8333, 0.3333, 0.5043], ["Si", 0.0, 0.6667, 0.5043], ["Si", 0.0, 0.1667, 0.5043], ["C", 0.1667, 0.6667, 0.4901], ["C", 0.3333, 0.0, 0.4901], ["C", 0.1667, 0.1667, 0.4901], ["C", 0.3333, 0.5, 0.4901], ["C", 0.5, 0.8333, 0.4901], ["C", 0.5, 0.3333, 0.4901], ["C", 0.6667, 0.6667, 0.4901], ["C", 0.8333, 0.0, 0.4901], ["C", 0.6667, 0.1667, 0.4901], ["C", 0.8333, 0.5, 0.4901], ["C", 0.0, 0.8333, 0.4901], ["C", 0.0, 0.3333, 0.4901], ["Si", 0.1667, 0.6667, 0.4476], ["Si", 0.3333, 0.0, 0.4476], ["Si", 0.1667, 0.1667, 0.4476], ["Si", 0.3333, 0.5, 0.4476], ["Si", 0.5, 0.8333, 0.4476], ["Si", 0.5, 0.3333, 0.4476], ["Si", 0.6667, 0.6667, 0.4476], ["Si", 0.8333, 0.0, 0.4476], ["Si", 0.6667, 0.1667, 0.4476], ["Si", 0.8333, 0.5, 0.4476], ["Si", 0.0, 0.8333, 0.4476], ["Si", 0.0, 0.3333, 0.4476], ["C", 1.0, 0.5, 0.4335], ["C", 0.1667, 0.8333, 0.4335], ["C", 0.0, 0.0, 0.4335], ["C", 0.1667, 0.3333, 0.4335], ["C", 0.3333, 0.6667, 0.4335], ["C", 0.3333, 0.1667, 0.4335], ["C", 0.5, 0.5, 0.4335], ["C", 0.6667, 0.8333, 0.4335], ["C", 0.5, 1.0, 0.4335], ["C", 0.6667, 0.3333, 0.4335], ["C", 0.8333, 0.6667, 0.4335], ["C", 0.8333, 0.1667, 0.4335], ["Si", 1.0, 0.5, 0.3908], ["Si", 0.1667, 0.8333, 0.3908], ["Si", 0.0, 0.0, 0.3908], ["Si", 0.1667, 0.3333, 0.3908], ["Si", 0.3333, 0.6667, 0.3908], ["Si", 0.3333, 0.1667, 0.3908], ["Si", 0.5, 0.5, 0.3908], ["Si", 0.6667, 0.8333, 0.3908], ["Si", 0.5, 1.0, 0.3908], ["Si", 0.6667, 0.3333, 0.3908], ["Si", 0.8333, 0.6667, 0.3908], ["Si", 0.8333, 0.1667, 0.3908], ["C", 0.1667, 0.6667, 0.3766], ["C", 0.3333, 0.0, 0.3766], ["C", 0.1667, 0.1667, 0.3766], ["C", 0.3333, 0.5, 0.3766], ["C", 0.5, 0.8333, 0.3766], ["C", 0.5, 0.3333, 0.3766], ["C", 0.6667, 0.6667, 0.3766], ["C", 0.8333, 0.0, 0.3766], ["C", 0.6667, 0.1667, 0.3766], ["C", 0.8333, 0.5, 0.3766], ["C", 0.0, 0.8333, 0.3766], ["C", 0.0, 0.3333, 0.3766], ["H", 0.1667, 0.6667, 0.3525], ["H", 0.3333, 0.0, 0.3525], ["H", 0.1667, 0.1667, 0.3525], ["H", 0.3333, 0.5, 0.3525], ["H", 0.5, 0.8333, 0.3525], ["H", 0.5, 0.3333, 0.3525], ["H", 0.6667, 0.6667, 0.3525], ["H", 0.8333, 0.0, 0.3525], ["H", 0.6667, 0.1667, 0.3525], ["H", 0.8333, 0.5, 0.3525], ["H", 0.0, 0.8333, 0.3525], ["H", 0.0, 0.3333, 0.3525], ["Si", 0.9974, 0.4942, 0.0001], ["Si", 0.167, 0.8318, 0.0028], ["Si", 0.0025, 0.9954, 0.001], ["Si", 0.1646, 0.3305, 0.0019], ["Si", 0.3242, 0.667, 0.9968], ["Si", 0.3282, 0.1641, 0.0002], ["Si", 0.4991, 0.4996, 0.9974], ["Si", 0.6636, 0.8325, 0.9975], ["Si", 0.4964, 0.9958, 0.0022], ["Si", 0.6606, 0.3215, 0.9979], ["Si", 0.8366, 0.6701, 0.9984], ["Si", 0.8328, 0.1642, 0.0034], ["C", 0.1617, 0.6615, 0.0146], ["C", 0.3327, 0.0009, 0.0153], ["C", 0.1648, 0.1647, 0.015], ["C", 0.3332, 0.5016, 0.0119], ["C", 0.496, 0.8277, 0.0131], ["C", 0.4987, 0.3321, 0.0122], ["C", 0.666, 0.6661, 0.0118], ["C", 0.832, 0.995, 0.0135], ["C", 0.6645, 0.1626, 0.0153], ["C", 0.8287, 0.4958, 0.0111], ["C", 0.9993, 0.8299, 0.0157], ["C", 0.9993, 0.332, 0.0165], ["Si", 0.1658, 0.6651, 0.0568], ["Si", 0.3333, 0.0007, 0.0573], ["Si", 0.1662, 0.1661, 0.0571], ["Si", 0.3338, 0.5013, 0.0557], ["Si", 0.499, 0.8312, 0.0561], ["Si", 0.5001, 0.3334, 0.0558], ["Si", 0.6664, 0.6667, 0.0556], ["Si", 0.8327, 0.9982, 0.0565], ["Si", 0.666, 0.1663, 0.0573], ["Si", 0.8322, 0.4992, 0.0556], ["Si", 0.9995, 0.8324, 0.0573], ["Si", 0.0002, 0.3336, 0.0578], ["C", 0.1667, 0.5, 0.0708], ["C", 0.3333, 0.8333, 0.0708], ["C", 0.1667, 1.0, 0.0708], ["C", 0.3333, 0.3333, 0.0708], ["C", 0.5, 0.6667, 0.0708], ["C", 0.5, 0.1667, 0.0708], ["C", 0.6667, 0.5, 0.0708], ["C", 0.8333, 0.8333, 0.0708], ["C", 0.6667, 1.0, 0.0708], ["C", 0.8333, 0.3333, 0.0708], ["C", 0.0, 0.6667, 0.0708], ["C", 0.0, 0.1667, 0.0708], ["Si", 0.1667, 0.5, 0.1135], ["Si", 0.3333, 0.8333, 0.1135], ["Si", 0.1667, 1.0, 0.1135], ["Si", 0.3333, 0.3333, 0.1135], ["Si", 0.5, 0.6667, 0.1135], ["Si", 0.5, 0.1667, 0.1135], ["Si", 0.6667, 0.5, 0.1135], ["Si", 0.8333, 0.8333, 0.1135], ["Si", 0.6667, 1.0, 0.1135], ["Si", 0.8333, 0.3333, 0.1135], ["Si", 0.0, 0.6667, 0.1135], ["Si", 0.0, 0.1667, 0.1135], ["C", 0.1667, 0.6667, 0.1278], ["C", 0.3333, 0.0, 0.1278], ["C", 0.1667, 0.1667, 0.1278], ["C", 0.3333, 0.5, 0.1278], ["C", 0.5, 0.8333, 0.1278], ["C", 0.5, 0.3333, 0.1278], ["C", 0.6667, 0.6667, 0.1278], ["C", 0.8333, 0.0, 0.1278], ["C", 0.6667, 0.1667, 0.1278], ["C", 0.8333, 0.5, 0.1278], ["C", 0.0, 0.8333, 0.1278], ["C", 0.0, 0.3333, 0.1278], ["Si", 0.1667, 0.6667, 0.1703], ["Si", 0.3333, 0.0, 0.1703], ["Si", 0.1667, 0.1667, 0.1703], ["Si", 0.3333, 0.5, 0.1703], ["Si", 0.5, 0.8333, 0.1703], ["Si", 0.5, 0.3333, 0.1703], ["Si", 0.6667, 0.6667, 0.1703], ["Si", 0.8333, 0.0, 0.1703], ["Si", 0.6667, 0.1667, 0.1703], ["Si", 0.8333, 0.5, 0.1703], ["Si", 0.0, 0.8333, 0.1703], ["Si", 0.0, 0.3333, 0.1703], ["C", 1.0, 0.5, 0.1844], ["C", 0.1667, 0.8333, 0.1844], ["C", 0.0, 0.0, 0.1844], ["C", 0.1667, 0.3333, 0.1844], ["C", 0.3333, 0.6667, 0.1844], ["C", 0.3333, 0.1667, 0.1844], ["C", 0.5, 0.5, 0.1844], ["C", 0.6667, 0.8333, 0.1844], ["C", 0.5, 1.0, 0.1844], ["C", 0.6667, 0.3333, 0.1844], ["C", 0.8333, 0.6667, 0.1844], ["C", 0.8333, 0.1667, 0.1844], ["Si", 1.0, 0.5, 0.2271], ["Si", 0.1667, 0.8333, 0.2271], ["Si", 0.0, 0.0, 0.2271], ["Si", 0.1667, 0.3333, 0.2271], ["Si", 0.3333, 0.6667, 0.2271], ["Si", 0.3333, 0.1667, 0.2271], ["Si", 0.5, 0.5, 0.2271], ["Si", 0.6667, 0.8333, 0.2271], ["Si", 0.5, 1.0, 0.2271], ["Si", 0.6667, 0.3333, 0.2271], ["Si", 0.8333, 0.6667, 0.2271], ["Si", 0.8333, 0.1667, 0.2271], ["C", 0.1667, 0.6667, 0.2413], ["C", 0.3333, 0.0, 0.2413], ["C", 0.1667, 0.1667, 0.2413], ["C", 0.3333, 0.5, 0.2413], ["C", 0.5, 0.8333, 0.2413], ["C", 0.5, 0.3333, 0.2413], ["C", 0.6667, 0.6667, 0.2413], ["C", 0.8333, 0.0, 0.2413], ["C", 0.6667, 0.1667, 0.2413], ["C", 0.8333, 0.5, 0.2413], ["C", 0.0, 0.8333, 0.2413], ["C", 0.0, 0.3333, 0.2413], ["H", 0.1667, 0.6667, 0.2654], ["H", 0.3333, 0.0, 0.2654], ["H", 0.1667, 0.1667, 0.2654], ["H", 0.3333, 0.5, 0.2654], ["H", 0.5, 0.8333, 0.2654], ["H", 0.5, 0.3333, 0.2654], ["H", 0.6667, 0.6667, 0.2654], ["H", 0.8333, 0.0, 0.2654], ["H", 0.6667, 0.1667, 0.2654], ["H", 0.8333, 0.5, 0.2654], ["H", 0.0, 0.8333, 0.2654], ["H", 0.0, 0.3333, 0.2654], ["O", 0.0601, 0.7018, 0.7009], ["Si", 0.711, 0.5117, 0.8269], ["Si", 0.9961, 0.3161, 0.9526], ["O", 0.6433, 0.2806, 0.9613], ["Si", 0.1928, 0.7771, 0.7813], ["O", 0.6851, 0.8593, 0.6547], ["O", 0.7878, 0.0212, 0.7043], ["O", 0.4071, 0.6916, 0.8546], ["O", 0.4928, 0.6923, 0.7963], ["Si", 0.7067, 0.4285, 0.8921], ["O", 0.8381, 0.6795, 0.831], ["O", 0.0682, 0.8185, 0.9195], ["O", 0.5154, 0.4919, 0.653], ["O", 0.6293, 0.2592, 0.9019], ["O", 0.8967, 0.0678, 0.8706], ["Si", 0.1844, 0.674, 0.7151], ["O", 0.307, 0.2752, 0.7953], ["Si", 0.6813, 0.3409, 0.6893], ["O", 0.8751, 0.4732, 0.8931], ["O", 0.3356, 0.7976, 0.7007], ["O", 0.1537, 0.3517, 0.6542], ["Si", 0.2037, 0.3061, 0.817], ["O", 0.6254, 0.7994, 0.896], ["Si", 0.0258, 0.3071, 0.7683], ["O", 0.7633, 0.7331, 0.7788], ["O", 0.9921, 0.5192, 0.6548], ["O", 0.6604, 0.8377, 0.9601], ["O", 0.6929, 0.038, 0.9209], ["O", 0.7231, 0.2313, 0.7043], ["Nb", 0.3466, 0.3258, 0.7544], ["O", 0.4947, 0.9931, 0.9656], ["Si", 0.0243, 0.5029, 0.877], ["O", 0.8831, 0.2009, 0.7489], ["O", 0.4997, 0.5053, 0.9603], ["O", 0.9854, 0.2677, 0.9186], ["O", 0.3082, 0.9458, 0.7723], ["Nb", 0.0676, 0.2111, 0.8867], ["O", 0.1525, 0.1204, 0.9107], ["O", 0.3417, 0.2097, 0.6549], ["O", 0.5077, 0.5257, 0.7541], ["O", 0.1429, 0.3234, 0.9653], ["Si", 0.4532, 0.712, 0.89], ["Si", 0.5888, 0.6222, 0.7838], ["O", 0.18, 0.358, 0.7522], ["Si", 0.4275, 0.3554, 0.6756], ["O", 0.273, 0.1529, 0.7351], ["Si", 0.9098, 0.4074, 0.8156], ["Si", 0.2477, 0.4835, 0.6776], ["O", 0.8612, 0.8914, 0.9205], ["O", 0.3313, 0.6276, 0.6556], ["O", 0.6532, 0.4328, 0.8586], ["O", 0.256, 0.4755, 0.8181], ["Si", 0.7124, 0.8942, 0.9253], ["O", 0.8596, 0.6997, 0.9619], ["Si", 0.9588, 0.845, 0.9409], ["Nb", 0.2287, 0.7744, 0.9298], ["O", 0.139, 0.6248, 0.9005], ["Si", 0.3589, 0.6516, 0.8192], ["O", 0.8677, 0.6783, 0.6551], ["Si", 0.3023, 0.1537, 0.9275], ["Nb", 0.4277, 0.0857, 0.744], ["O", 0.3358, 0.4129, 0.6954], ["Si", 0.9036, 0.7881, 0.8022], ["O", 0.4899, 0.9856, 0.6546], ["O", 0.6861, 0.9482, 0.82], ["O", 0.6613, 0.527, 0.9127], ["O", 0.8484, 0.1826, 0.9668], ["O", 0.266, 0.7267, 0.8074], ["O", 0.8528, 0.245, 0.8278], ["O", 0.1802, 0.8363, 0.9668], ["O", 0.9505, 0.9505, 0.8127], ["O", 0.2095, 0.8646, 0.6556], ["Si", 0.9359, 0.605, 0.677], ["O", 0.044, 0.2206, 0.7981], ["O", 0.999, 0.466, 0.9629], ["O", 0.9656, 0.0068, 0.6565], ["O", 0.0402, 0.7712, 0.7893], ["O", 0.2994, 0.6805, 0.9601], ["O", 0.3132, 0.1651, 0.9638], ["O", 0.7745, 0.4289, 0.8069], ["O", 0.5766, 0.5099, 0.8101], ["Si", 0.3533, 0.9249, 0.6778], ["O", 0.0858, 0.3918, 0.8725], ["O", 0.0199, 0.9817, 0.9649], ["O", 0.1756, 0.2295, 0.8493], ["O", 0.1653, 0.5196, 0.7038], ["O", 0.5097, 0.2627, 0.7609], ["O", 0.0006, 0.4297, 0.7842], ["O", 0.8082, 0.4975, 0.6989], ["O", 0.4142, 0.5576, 0.9067], ["O", 0.4009, 0.8171, 0.9066], ["O", 0.004, 0.53, 0.8413], ["Nb", 0.5787, 0.1199, 0.9323], ["O", 0.1785, 0.6829, 0.7511], ["O", 0.3654, 0.0421, 0.9201], ["Si", 0.4979, 0.4837, 0.924], ["Si", 0.8188, 0.008, 0.669], ["O", 0.6685, 0.3238, 0.6531], ["O", 0.5905, 0.0445, 0.7433], ["O", 0.8274, 0.1504, 0.653], ["Nb", 0.8629, 0.0648, 0.8273], ["Si", 0.7451, 0.1207, 0.7258], ["O", 0.389, 0.053, 0.701], ["O", 0.5325, 0.3381, 0.6994], ["O", 0.4078, 0.3148, 0.915]]}, "definitions": "The barrier for holes is the channel's valence edge less the insulator's, and that for electrons is the insulator's conduction edge less the channel's. By our own rule, the glass's valence edge passes over one filled level for every 20 anions, which in oxides usually puts it 0.2 to 0.7 eV under the highest, and with nitrogen can put it further. Its conduction edge passes over up to as many empty levels that are spread over fewer than ten atoms.", "run_times": ["r²SCAN and HSE06 on the channel's crystal (8 atoms): 8 s on 16 vCPUs (Intel Xeon).", "melt, quench and vibrations of the glass with PET-MAD, 6 runs (124 atoms): 2,899 to 3,081 s each on 4 vCPUs (AMD EPYC).", "r²SCAN relaxation of the glass in the DFT code, 6 runs (124 atoms): 140 to 520 s each on 16 vCPUs (AMD EPYC, Intel Xeon).", "levels of the glass in the DFT code, once with HSE06 and twice with dielectric-dependent PBE0, 6 runs (124 atoms): 265 to 949 s each on 16 vCPUs (AMD EPYC, Intel Xeon).", "melt and quench of the insulator on the channel with PET-MAD, 10 runs (273 atoms): 760 to 2,359 s each on 16 vCPUs (AMD EPYC, Intel Xeon).", "r²SCAN relaxation of the stack in the DFT code, 10 runs (369 atoms): 163 to 709 s each on 16 vCPUs (AMD EPYC, Intel Xeon)."]}